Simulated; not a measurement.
{"formula": "Ba2LaSbO6", "space_group": "C2/m", "property": "shifts of the vibrations at Γ with pressure", "method": {"name": "harmonic modes at Γ, from force constants by perturbation theory in r²SCAN, in cells with 2% less and more volume, with the shape and atoms relaxed", "program": "The DFT code, with our own scripts for the modes and their slopes", "known_error": "In our tests on 14 insulators without moments, half of 62 measured slopes, all under 10 cm⁻¹ per GPa, were met within 0.4, and nine in ten within 1.1."}, "notes": ["A Grüneisen parameter is −d ln ν/d ln V, and a slope is that times the frequency over the bulk modulus, both at zero pressure and 0 K.", "Under 50 cm⁻¹ neither a Grüneisen parameter nor a slope counts as a value, since a small error in the forces can change them much.", "In our tests, two codes' Grüneisen parameters differed by up to 0.15 for lines above 170 cm⁻¹, and mostly by up to 0.4 for those from 90 to 150, and none under 90 was compared. For a line near 90 cm⁻¹ that pressure softens fast, they were −5.9 and −4.4.", "Polar modes are taken at their transverse frequencies.", "The cell's angles change too, so the axes' changes needn't add up to the volume's.", "The values leave out spin–orbit coupling.", "The remaining notes are on the crystal's structure and ground state.", "The gap in r²SCAN is typically 20 to 30% too narrow, by our tests."], "values": {"highest_mode_slope_cm-1_per_GPa": 7.2, "highest_mode_gruneisen_parameter": 1.28, "least_gruneisen_parameter_of_modes_from_50_cm-1": 0.38, "modes": [{"frequency_cm-1": 41, "symmetry": "Bg", "allowed_in": "Raman", "gruneisen_parameter": null, "slope_cm-1_per_GPa": null, "kinetic_energy_and_motion": "O 98%; turns SbO₆ groups"}, {"frequency_cm-1": 56, "symmetry": "Bg", "allowed_in": "Raman", "gruneisen_parameter": 1.9, "slope_cm-1_per_GPa": 0.9, "kinetic_energy_and_motion": "O 90%; turns SbO₆ groups"}, {"frequency_cm-1": 96, "symmetry": "Bg", "allowed_in": "Raman", "gruneisen_parameter": 3.1, "slope_cm-1_per_GPa": 2.4, "kinetic_energy_and_motion": "Ba 87%"}, {"frequency_cm-1": 96, "symmetry": "Ag", "allowed_in": "Raman", "gruneisen_parameter": 3.0, "slope_cm-1_per_GPa": 2.3, "kinetic_energy_and_motion": "Ba 99%"}, {"frequency_cm-1": 97, "symmetry": "Au", "allowed_in": "infrared", "gruneisen_parameter": 4.4, "slope_cm-1_per_GPa": 3.3, "kinetic_energy_and_motion": "Ba 55%, O 21%"}, {"frequency_cm-1": 102, "symmetry": "Ag", "allowed_in": "Raman", "gruneisen_parameter": 3.1, "slope_cm-1_per_GPa": 2.5, "kinetic_energy_and_motion": "Ba 96%"}, {"frequency_cm-1": 104, "symmetry": "Bu", "allowed_in": "infrared", "gruneisen_parameter": 3.8, "slope_cm-1_per_GPa": 3.1, "kinetic_energy_and_motion": "Ba 55%, O 18%, Sb 15%"}, {"frequency_cm-1": 116, "symmetry": "Bu", "allowed_in": "infrared", "gruneisen_parameter": 3.6, "slope_cm-1_per_GPa": 3.3, "kinetic_energy_and_motion": "Ba 56%, Sb 16%"}, {"frequency_cm-1": 159, "symmetry": "Ag", "allowed_in": "Raman", "gruneisen_parameter": 3.2, "slope_cm-1_per_GPa": 4.0, "kinetic_energy_and_motion": "O 96%; turns SbO₆ groups"}, {"frequency_cm-1": 176, "symmetry": "Bu", "allowed_in": "infrared", "gruneisen_parameter": 1.17, "slope_cm-1_per_GPa": 1.6, "kinetic_energy_and_motion": "La 63%, O 28%"}, {"frequency_cm-1": 177, "symmetry": "Au", "allowed_in": "infrared", "gruneisen_parameter": 0.74, "slope_cm-1_per_GPa": 1.0, "kinetic_energy_and_motion": "La 64%, O 28%"}, {"frequency_cm-1": 185, "symmetry": "Bu", "allowed_in": "infrared", "gruneisen_parameter": 1.54, "slope_cm-1_per_GPa": 2.2, "kinetic_energy_and_motion": "La 61%, O 28%"}, {"frequency_cm-1": 218, "symmetry": "Au", "allowed_in": "infrared", "gruneisen_parameter": 0.38, "slope_cm-1_per_GPa": 0.7, "kinetic_energy_and_motion": "O 99%; bends SbO₆ groups"}, {"frequency_cm-1": 232, "symmetry": "Au", "allowed_in": "infrared", "gruneisen_parameter": 0.83, "slope_cm-1_per_GPa": 1.5, "kinetic_energy_and_motion": "O 99%; bends SbO₆ groups"}, {"frequency_cm-1": 262, "symmetry": "Bu", "allowed_in": "infrared", "gruneisen_parameter": 1.42, "slope_cm-1_per_GPa": 2.9, "kinetic_energy_and_motion": "O 98%; bends SbO₆ groups"}, {"frequency_cm-1": 319, "symmetry": "Au", "allowed_in": "infrared", "gruneisen_parameter": 0.48, "slope_cm-1_per_GPa": 1.2, "kinetic_energy_and_motion": "Sb 53%, O 44%; bends SbO₆ groups"}, {"frequency_cm-1": 322, "symmetry": "Bu", "allowed_in": "infrared", "gruneisen_parameter": 0.62, "slope_cm-1_per_GPa": 1.6, "kinetic_energy_and_motion": "Sb 51%, O 46%; bends SbO₆ groups"}, {"frequency_cm-1": 328, "symmetry": "Bu", "allowed_in": "infrared", "gruneisen_parameter": 0.74, "slope_cm-1_per_GPa": 1.9, "kinetic_energy_and_motion": "O 49%, Sb 48%; bends SbO₆ groups"}, {"frequency_cm-1": 356, "symmetry": "Bg", "allowed_in": "Raman", "gruneisen_parameter": 0.42, "slope_cm-1_per_GPa": 1.2, "kinetic_energy_and_motion": "O 99%; bends SbO₆ groups"}, {"frequency_cm-1": 361, "symmetry": "Ag", "allowed_in": "Raman", "gruneisen_parameter": 0.53, "slope_cm-1_per_GPa": 1.5, "kinetic_energy_and_motion": "O 99%; bends SbO₆ groups"}, {"frequency_cm-1": 369, "symmetry": "Ag", "allowed_in": "Raman", "gruneisen_parameter": 0.72, "slope_cm-1_per_GPa": 2.1, "kinetic_energy_and_motion": "O 100%; bends SbO₆ groups"}, {"frequency_cm-1": 525, "symmetry": "Ag", "allowed_in": "Raman", "gruneisen_parameter": 1.99, "slope_cm-1_per_GPa": 8.2, "kinetic_energy_and_motion": "O 100%; stretches Sb–O antisymmetrically"}, {"frequency_cm-1": 528, "symmetry": "Bg", "allowed_in": "Raman", "gruneisen_parameter": 1.94, "slope_cm-1_per_GPa": 8.0, "kinetic_energy_and_motion": "O 100%; stretches Sb–O antisymmetrically"}, {"frequency_cm-1": 571, "symmetry": "Bu", "allowed_in": "infrared", "gruneisen_parameter": 1.79, "slope_cm-1_per_GPa": 8.0, "kinetic_energy_and_motion": "O 94%; stretches Sb–O antisymmetrically"}, {"frequency_cm-1": 574, "symmetry": "Au", "allowed_in": "infrared", "gruneisen_parameter": 1.71, "slope_cm-1_per_GPa": 7.7, "kinetic_energy_and_motion": "O 94%; stretches Sb–O antisymmetrically"}, {"frequency_cm-1": 580, "symmetry": "Bu", "allowed_in": "infrared", "gruneisen_parameter": 1.74, "slope_cm-1_per_GPa": 7.9, "kinetic_energy_and_motion": "O 94%; stretches Sb–O antisymmetrically"}, {"frequency_cm-1": 721, "symmetry": "Ag", "allowed_in": "Raman", "gruneisen_parameter": 1.28, "slope_cm-1_per_GPa": 7.2, "kinetic_energy_and_motion": "O 100%; stretches Sb–O symmetrically"}], "bulk_modulus_GPa": 128, "percent_change_of_axes_for_1_percent_of_volume": {"a": 0.34, "b": 0.36, "c": 0.27}}, "structure": {"cell": {"a": 10.554, "b": 6.095, "c": 6.152, "beta": 125.24}, "sites": [["Ba", "4i", 0.2481, 0, 0.7441], ["La", "2a", 0, 0, 0], ["Sb", "2d", 0, 0.5, 0.5], ["O", "4i", 0.2721, 0, 0.2139], ["O", "8j", 0.0312, 0.2689, 0.3045]], "relaxed_in": "r²SCAN", "starting_structure": "a calculated one from the Materials Project"}, "ground_state": {"method": "r²SCAN", "program": "dft", "energy_above_hull_meV_per_atom": 0, "magnetic_order": "none"}, "notes_on_the_results": {"notes": ["A separate calculation of its harmonic spectrum, by frozen waves, found no imaginary mode at its own wavevectors.", "The remaining notes are on the crystal's structure and ground state.", "The crystal's relaxation began in space group P2_1/c with 20 atoms in the primitive cell, and ended within 0.03 Å of the higher symmetry of space group C2/m."]}, "run_times": {"this_property": ["r²SCAN relaxation in a fixed cell, 7 runs (10 atoms, 6×6×6 k-mesh): from 8 s (1 step) to 36 s (4 steps) on 16 vCPUs (AMD EPYC), summing to 1.9 min.", "r²SCAN DFPT Γ-point phonons with their ground state, 3 runs (10 atoms, 60 k-points): 10 s each on 16 vCPUs (AMD EPYC), summing to 30 s.", "Together these used 38 vCPU-minutes."]}}